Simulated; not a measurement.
{"series": "Capture at the levels of Ca_Al–v_Al in wurtzite AlN", "what_changes": "the charge", "about": "These values are gathered from the members' own records, and the series may have further members that aren't given here. A pair of members is compared in the methods that have both. The methods disagree on it if two put it in opposite orders, each by more than any stated margin, and it's otherwise too close to tell if one is within that margin. Signs are counted likewise. A percentage is null where the mean size is within the margin. Agreement between methods doesn't show that they're right.", "quantities": [{"quantity": "the level above the valence band, in eV", "methods_and_checks": ["DFT, in supercells of 120 to 224 sites, with the screened hybrid HSE06, r²SCAN with 1/ε∞ of exact exchange (DD-r²SCAN), the middle-range hybrid HISS and plain r²SCAN. Each has its own band edges and its own curves, along the line between the two charges' minima. A small v is a vacancy. HSE06's levels passed their lab check, missing 55 measured ones, mostly in Si, Ge and GaN, by 0.13 eV on average (10% of the gap), while HISS's and r²SCAN's failed it. HSE06's differences within a host missed by 0.14 eV, nearly their own mean size, its only three in oxides were about 0.4 eV too shallow, and no gate oxide or silicon nitride was checked."], "members": [{"member": "(+2/+1)", "note": "Its own record has further notes. The search for starts, in HSE06 or r²SCAN, met a state well under its own lowest Ca_Al–v_Al(+2), at this charge or another, in which the host had rearranged further or another defect had formed. That state wasn't taken as a start. The search for starts, in HSE06 or r²SCAN, met a state well under its own lowest Ca_Al–v_Al(+1), at this charge or another, in which the host had rearranged further or another defect had formed. That state wasn't taken as a start.", "HSE06": 0.7, "DD-r²SCAN": 1.28, "HISS": 1.24, "r²SCAN": 0.13}, {"member": "(+1/0)", "note": "Its own record has further notes. The search for starts, in HSE06 or r²SCAN, met a state well under its own lowest Ca_Al–v_Al(+1), at this charge or another, in which the host had rearranged further or another defect had formed. That state wasn't taken as a start.", "HSE06": 1.37, "DD-r²SCAN": 1.94, "r²SCAN": 0.91}, {"member": "(0/-1)", "note": "Its own record has further notes.", "HSE06": 2.07, "DD-r²SCAN": 2.44, "HISS": 2.46, "r²SCAN": 1.44}, {"member": "(-2/-3)", "note": "Its own record has further notes.", "HSE06": 2.62, "DD-r²SCAN": 3.18, "HISS": 3.13, "r²SCAN": 2.14}]}, {"quantity": "the mean of the two charges' relaxation energies, in eV", "methods_and_checks": ["DFT, in supercells of 120 to 224 sites, with the screened hybrid HSE06, r²SCAN with 1/ε∞ of exact exchange (DD-r²SCAN), the middle-range hybrid HISS and plain r²SCAN. Each has its own band edges and its own curves, along the line between the two charges' minima. A small v is a vacancy. These missed their lab check: 20 in HSE06, mostly in GaN, were too large by 0.17 eV on average (53% of their mean), as an offset and not a factor, though changes within a host were good to 28%."], "members": [{"member": "(+2/+1)", "note": "Its own record has further notes.", "HSE06": 0.74, "DD-r²SCAN": 0.84, "HISS": 0.9, "r²SCAN": 0.55}, {"member": "(+1/0)", "note": "Its own record has further notes.", "HSE06": 0.74, "DD-r²SCAN": 0.84, "HISS": 0.91, "r²SCAN": 0.56}, {"member": "(0/-1)", "note": "Its own record has further notes.", "HSE06": 1.12, "DD-r²SCAN": 1.19, "HISS": 1.26, "r²SCAN": 0.93}, {"member": "(-2/-3)", "note": "Its own record has further notes.", "HSE06": 0.71, "DD-r²SCAN": 0.81, "HISS": 0.89, "r²SCAN": 0.54}], "agreement": {"margin": 0.03, "all methods": {"on_each_member's_sign": {"agree": 4, "disagree": 0}, "on_each_pair's_order": {"disagree": 0}}, "DD-r²SCAN against HSE06": {"on_each_member's_sign": {"agree": 4, "disagree": 0}, "on_each_pair's_order": {"disagree": 0}, "mean_difference": 0.0925, "mean_absolute_difference_as_percent_of_the_mean_size": 11.2, "mean_absolute_difference_in_changes_between_members_as_percent_of_their_mean_size": 7.3}, "HISS against HSE06": {"on_each_member's_sign": {"agree": 4, "disagree": 0}, "on_each_pair's_order": {"disagree": 0}, "mean_difference": 0.163, "mean_absolute_difference_as_percent_of_the_mean_size": 19.6, "mean_absolute_difference_in_changes_between_members_as_percent_of_their_mean_size": 10.6}, "r²SCAN against HSE06": {"on_each_member's_sign": {"agree": 4, "disagree": 0}, "on_each_pair's_order": {"disagree": 0}, "mean_difference": -0.182, "mean_absolute_difference_as_percent_of_the_mean_size": 22.1, "mean_absolute_difference_in_changes_between_members_as_percent_of_their_mean_size": 5.7}}}, {"quantity": "the classical barrier to capturing an electron, in eV, where the level is in the gap and the curves give one under 2.5", "methods_and_checks": ["DFT, in supercells of 120 to 224 sites, with the screened hybrid HSE06, r²SCAN with 1/ε∞ of exact exchange (DD-r²SCAN), the middle-range hybrid HISS and plain r²SCAN. Each has its own band edges and its own curves, along the line between the two charges' minima. A small v is a vacancy. These missed their lab check: half of 16 in HSE06 were 0.12 to 2.3 eV where the measured activation energy is under 0.09, so a high one doesn't show that the real capture is slow."], "members": [{"member": "(+2/+1)", "note": "Its own record has further notes. HSE06's is over 2.5. In HSE06 the carrier moves to other atoms on the way to the conduction band, and the curves follow it."}, {"member": "(+1/0)", "note": "Its own record has further notes. HSE06's is over 2.5."}, {"member": "(0/-1)", "note": "Its own record has further notes. HSE06's and HISS's rest on an extended curve."}, {"member": "(-2/-3)", "note": "Its own record has further notes. HSE06's, DD-r²SCAN's, HISS's and r²SCAN's rest on an extended curve."}]}, {"quantity": "the classical barrier to capturing a hole, in eV, where the level is in the gap and the curves give one under 2.5", "methods_and_checks": ["DFT, in supercells of 120 to 224 sites, with the screened hybrid HSE06, r²SCAN with 1/ε∞ of exact exchange (DD-r²SCAN), the middle-range hybrid HISS and plain r²SCAN. Each has its own band edges and its own curves, along the line between the two charges' minima. A small v is a vacancy. These missed their lab check: half of 16 in HSE06 were 0.12 to 2.3 eV where the measured activation energy is under 0.09, so a high one doesn't show that the real capture is slow."], "members": [{"member": "(+2/+1)", "note": "Its own record has further notes.", "HSE06": 0.0, "DD-r²SCAN": 0.05, "HISS": 0.03, "r²SCAN": 0.08}, {"member": "(+1/0)", "note": "Its own record has further notes. HISS's rests on an extended curve. In HSE06 the carrier moves to other atoms on the way to the valence band, and the curves follow it.", "r²SCAN": 0.09}, {"member": "(0/-1)", "note": "Its own record has further notes. HISS's rests on an extended curve."}, {"member": "(-2/-3)", "note": "Its own record has further notes. HSE06's, DD-r²SCAN's and HISS's rest on an extended curve."}]}]}